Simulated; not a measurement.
{"formula": "Tm3Mg2Al2", "space_group": "Cmmm", "property": "orbital make-up of the electronic states", "method": {"name": "r²SCAN, with Löwdin's projections of the states", "program": "our DFT code", "known_error": "In our tests on 61 crystals, our DFT code and VASP agreed within 0.05 eV on a centre and 1 point on a share nine times in ten, but another choice of orbitals often changes a share by 10 to 60% of itself, and typically moves a centre by 0.1 eV, or by 0.3 for an early metal's d and 0.7 for a metal's p."}, "notes": ["Our DFT code projects the states on free atoms' orbitals, made orthogonal by Löwdin's method, and our own script averages over energy, so counts and shares are approximate.", "A shell's centre is the mean energy of the middle 80% of its filled states, over all its element's atoms, and its marks are the means around their 10% and 90% points. Its count includes its share of the bonds, so a formally empty shell has one too.", "Energies are from the Fermi level, and states are counted down to −17 eV. A shell may have gaps between its marks, so its centre is a mean and needn't be a level. Weight in a distant band can pull a mark far out, and the centre too.", "Densities of states are of both spins, and are converged to about 5%, except beside narrow peaks and in dips. Those at the Fermi level are averaged over about 0.1 eV, so beside a steep edge they take in its tail.", "The rest of the states lies in shells that aren't named, such as most elements' outer s, or in no orbital, as between the atoms. Most metals' empty p shells aren't projected on, so their neighbours' counts and shares take in part of that weight.", "The d shell of Tm is wide enough to take in part of the neighbours' states, so its weight in the filled states and at the Fermi level can be too high.", "The remaining notes are on the crystal's structure and ground state.", "Tm is calculated as trivalent, with its 4f electrons held in the core, so their moment and levels are left out. Its PAW file is pslibrary's, regenerated with an added f projector that was set by agreement with VASP."], "structure": {"cell": {"a": 4.384, "b": 21.778, "c": 3.496}, "sites": [["Tm", "2a", 0, 0, 0], ["Tm", "4i", 0, 0.1634, 0], ["Mg", "4j", 0, 0.4187, 0.5], ["Al", "4j", 0, 0.2825, 0.5]], "relaxed_in": "r²SCAN", "starting_structure": "a calculated one from the Alexandria database"}, "values": {"filled_shells": {"Tm 5d": {"electrons_per_atom": 2.4, "centre_eV": -1.41, "lower_mark_eV": -4.0, "upper_mark_eV": -0.2}, "Al 3p": {"electrons_per_atom": 2.4, "centre_eV": -2.5, "lower_mark_eV": -5.8, "upper_mark_eV": -0.6}}, "states_at_the_fermi_level_per_eV_per_atom": 0.68, "mean_states_per_eV_per_atom_in_ranges_from_the_fermi_level": {"−1.5 to 0 eV": 0.69, "−0.3 to 0 eV": 0.68, "0 to 0.3 eV": 0.65, "0 to 1.5 eV": 0.59}, "shares_at_the_fermi_level_percent": {"Tm 5d": 73, "Al 3p": 11, "the rest": 16}, "states_at_the_fermi_level_per_eV_per_atom_of_its_element": {"Tm 5d": 1.17, "Al 3p": 0.26}}, "ground_state": {"method": "r²SCAN", "program": "our DFT code", "energy_above_hull_meV_per_atom": 34, "magnetic_order_without_4f_moments": "none"}, "notes_on_the_results": {"notes": ["Within 1.5 eV of the Fermi level the density of states, per eV and atom and averaged over about 0.1 eV, is highest (0.81) at −0.40 eV. It stays above half of that from −1.88 to +0.47 eV. Within 1.5 eV of the Fermi level it is lowest (0.36) at +0.55 eV."]}, "run_times": {"this_property": ["Our DFT code, r²SCAN single point with density of states (7 atoms, 640 k-points, 4,275-point k-mesh for the density of states): 20 s on 16 vCPUs (AMD EPYC)."]}}